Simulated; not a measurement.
{"formula": "Y2MgGa2", "space_group": "P4/mbm", "property": "electric field gradients and quadrupole couplings", "method": {"name": "r²SCAN", "program": "dft", "known_error": "In our tests on 74 crystals, 83 quadrupole couplings of various elements lay typically 10% from the measured ones, and within 25% four times in five, though small ones can be far off."}, "notes": ["The gradients are for atoms at rest. Vzz is the tensor's principal value of largest size. A coupling is the size of eQVzz/h, for the isotope's tabulated quadrupole moment Q (Stone, IAEA, INDC(NDS)-0833, 2021)."], "caution": "Some of these results are doubtful; see the notes after them.", "values": {"sites": {"Y": {"Vzz_1e21_V_per_m2": -5.77, "asymmetry": 0.77}, "Mg": {"Vzz_1e21_V_per_m2": 0.52, "asymmetry": 0.0, "isotope": "25Mg", "quadrupole_coupling_size_MHz": 2.51, "highest_NQR_line_MHz": 0.753}, "Ga": {"Vzz_1e21_V_per_m2": 4.12, "asymmetry": 0.92, "Vzz_axis": "at right angles to c", "isotope": "69Ga", "quadrupole_coupling_size_MHz": 17.0, "highest_NQR_line_MHz": 9.64}}}, "structure": {"cell": {"a": 7.407, "c": 4.252}, "sites": [["Y", "4g", 0.1743, 0.6743, 0], ["Mg", "2b", 0, 0, 0.5], ["Ga", "4h", 0.3775, 0.8775, 0.5]], "relaxed_in": "r²SCAN", "starting_structure": "a calculated one from the Materials Project"}, "ground_state": {"method": "r²SCAN", "program": "dft", "energy_above_hull_meV_per_atom": 18, "magnetic_order": "none"}, "notes_on_the_results": {"notes": ["By Löwdin's projections, Ga's p orbital along the axis of Vzz holds 0.95 electrons, and the two across it 0.91 each on average. These counts move charge from anions to cations, so they compare only between sites with like neighbours, and to about 0.03 electron. In our tests an imbalance of under 0.2 electron followed the gradient poorly.", "At Y and Mg, a coarser mesh of k-points may change the gradient by up to a quarter, or by 0.04 × 10²¹ V/m² where it is small.", "Where the asymmetry is near 1, Vzz's sign and axis say little."]}, "run_times": {"this_property": ["r²SCAN single point with electric field gradients (10 atoms, 1,664 k-points): 14 s on 16 vCPUs (AMD EPYC).", "r²SCAN single point with electric field gradients (10 atoms, 784 k-points): 21 s on 4 vCPUs (AMD EPYC).", "r²SCAN single point (10 atoms, 384 k-points): 25 s on 4 vCPUs (AMD EPYC).", "Together these used 6.8 vCPU-minutes."]}}